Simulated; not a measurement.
{"material": "amorphous SiO₂/largely crystalline HfO₂ with an oxide layer of 50% Mo and 50% Y", "family": "dipole layers between amorphous silica and largely crystalline hafnia", "design": {"dopant": "Y", "codopant": "Mo", "share": 50}, "added_cations_1e14_per_cm2": {"Mo": 3.63, "Y": 3.63}, "method": "Learned potentials made this structure. NEP89 quenched the two films, and PET-MAD relaxed them, and then, with every mass set to 25 u, melted the middle of the stack at 5000 K, held it at 3200 K for 4.5 ps, cooled it to 1400 K in 9 ps and then to 100 K, and relaxed it. r²SCAN at 500 eV (PAW, Γ point, dipole correction) then relaxed it for up to 12 steps, towards 0.12 eV/Å. Atoms tagged 0 stayed where the potentials put them, and those tagged 2 moved as one body. The undoped stacks' and crystalline oxides' values were calculated beforehand in the DFT code, with the same PAW files. A threshold shift is the vacuum step of a blank, which is the same stack with a layer of HfO₂, less this stack's.", "check_against_measurements": "This method missed its check: for six elements, differences between mean shifts were 0.32 V off, where 0.25 was allowed and predicting no change gives 0.44. That supports a large change's direction, and not its size. The other quantities are unchecked. No measured shift was compared for Mo. Measured with Y alone, in other stacks: −0.14 V for 0.1 nm of its oxide, and −0.22 V for 0.7 nm (Zheng et al., IEEE Transactions on Electron Devices, 2022).", "limits": "There is no silicon channel, gate metal or fixed charge, and the layer was put at the interface by hand. The potentials have no explicit long-range electrostatics. PET-MAD's energies favour large dipoles more than r²SCAN's do, so it probably exaggerates differences between layers. The slab's free faces can set its gap. The melt's height is fixed by an assumed volume for each oxide, which the added thickness mostly repeats.", "note": "This is one small glass. Its step scatters from glass to glass by 0.6 to 1.2 V, depending on the layer, so only the mean of many is a prediction. A state's shares are as the DFT code divides it among the atoms, and another division would give other shares.", "zero_of_the_shifts": "The blank only adds HfO₂ to HfO₂, which should shift nothing, yet its vacuum step lies 0.26 ± 0.05 V from that of the stack with no layer, for an unknown cause. So the zero of these shifts is unsure by about that much, and those from the blank were mostly more negative than the measured ones. This layer's mean shift is negative from the blank and positive from the stack with no layer, so the calculation doesn't show which way it moves a threshold.", "threshold_shift_of_all_cells_V": {"mean": -0.226, "standard_error": 0.074, "cells": 128, "mean_from_the_stack_with_no_layer": 0.039}, "r2SCAN": {"vacuum_step_hafnia_less_silica_eV": -0.119, "slab_gap_eV": 1.264, "highest_filled_state_shares": {"O": 0.95, "Si": 0.0, "Hf": 0.05, "Mo": 0.0, "Y": 0.0}, "lowest_empty_state_shares": {"O": 0.38, "Si": 0.04, "Hf": 0.0, "Mo": 0.58, "Y": 0.0}, "threshold_shift_V": -1.406, "largest_force_left_eV_per_angstrom": 0.104, "dopants": {"Mo": {"effective_coordination_number": 3.84, "oxygen_bond_angstrom": 1.77, "share_of_its_oxygens_on_Si": 0.41, "share_of_its_oxygens_on_Hf": 0.12}, "Y": {"effective_coordination_number": 5.22, "oxygen_bond_angstrom": 2.242, "share_of_its_oxygens_on_Si": 0.26, "share_of_its_oxygens_on_Hf": 0.58}}, "Si_O_Si_bridges": 40, "oxygens_on_one_Si": 16, "O_O_bonds": 0}, "structure_from_the_learned_potentials": {"cell_angstrom": [10.5, 10.5, 30.0], "elements": "O Si Si O O O Si O O O O Si O Si Si O Si Si O O O Si Si O O O O O O O O O Si O O O Si Si O O O Si O O O O Si O Si O Si O O O O Si O O Si Si O O Si Si O O Si O Si O O O Hf O O Hf O O Hf O O O Hf Hf Hf O O Hf O O Hf O O Hf O O O Hf O O O O O O Hf Hf O O O O O O O O O O O Hf Hf O O O O O O Hf Hf O O Hf O O Hf Hf Hf O O O O Hf O Hf Hf Hf O Mo O Mo Mo O O O Mo O O O Y O O O Y O O Y O O O O Y O", "tags": "11011110011110101111101110110111100101000000001100000110011111001001000012212211222112212211122211111112211121121222122111212212221122222111122111111111111111111111111111", "positions_angstrom": [[1.314, 2.466, 9.709], [1.679, 8.043, 9.436], [0.545, 3.571, 8.845], [0.73, 1.22, 12.008], [0.086, 4.681, 9.982], [9.143, 0.084, 13.208], [2.284, 4.57, 13.081], [4.433, 6.752, 5.258], [5.133, 9.379, 5.754], [6.139, 0.96, 15.316], [4.865, 5.489, 9.491], [0.423, 5.885, 11.015], [7.882, 8.444, 12.34], [8.955, 9.348, 6.894], [3.468, 10.021, 11.188], [5.259, 4.156, 5.314], [8.856, 1.067, 17.909], [7.755, 9.742, 13.413], [10.407, 8.49, 15.517], [5.956, 1.646, 10.062], [9.559, 5.95, 12.04], [8.358, 6.497, 8.148], [1.332, 4.731, 15.933], [7.595, 3.102, 14.696], [2.364, 3.244, 12.136], [4.256, 7.725, 7.695], [8.487, 6.831, 9.751], [3.578, 9.256, 20.337], [6.817, 6.023, 8.072], [3.512, 9.817, 12.763], [8.56, 1.72, 9.894], [6.603, 0.241, 12.92], [5.845, 0.131, 9.484], [9.848, 2.943, 7.871], [9.446, 10.3, 8.108], [2.339, 9.14, 10.384], [4.066, 5.213, 5.692], [1.88, 2.033, 11.185], [5.896, 3.523, 7.724], [5.955, 1.586, 5.799], [10.474, 4.151, 5.581], [6.244, 3.152, 6.178], [1.408, 8.662, 7.932], [2.59, 8.597, 5.691], [10.284, 9.016, 5.969], [8.441, 7.936, 7.468], [7.255, 2.52, 10.49], [7.385, 2.663, 12.077], [6.064, 0.06, 6.412], [7.864, 3.404, 5.992], [1.165, 8.214, 6.398], [2.559, 4.74, 5.244], [1.379, 4.453, 7.748], [7.322, 9.933, 9.588], [10.164, 3.82, 20.675], [1.242, 4.994, 6.196], [0.971, 6.608, 6.227], [2.57, 6.679, 9.32], [10.329, 10.392, 12.122], [8.784, 0.147, 9.544], [4.852, 9.73, 10.365], [7.133, 4.028, 9.862], [9.262, 3.897, 6.656], [3.867, 6.323, 8.485], [3.12, 1.082, 10.859], [5.434, 0.229, 7.912], [4.122, 8.143, 6.097], [0.448, 7.328, 10.256], [6.134, 4.733, 8.786], [9.126, 5.378, 7.298], [7.634, 10.082, 6.255], [3.843, 5.244, 7.291], [3.777, 5.667, 18.108], [5.492, 7.685, 22.939], [5.491, 10.408, 22.746], [8.783, 2.318, 20.515], [8.992, 7.684, 22.938], [7.244, 5.198, 24.7], [3.782, 9.379, 18.166], [1.93, 10.363, 15.166], [8.994, 10.408, 22.746], [0.241, 2.758, 24.75], [8.992, 3.905, 24.327], [9.369, 9.517, 20.812], [2.0, 0.444, 20.369], [3.741, 5.199, 24.7], [8.99, 2.434, 22.938], [5.698, 4.991, 20.557], [3.741, 8.007, 24.752], [7.241, 2.757, 24.756], [2.186, 7.342, 20.435], [0.028, 1.049, 21.14], [7.082, 1.338, 21.094], [8.993, 9.154, 24.329], [0.242, 8.007, 24.752], [0.243, 10.449, 24.703], [5.779, 9.216, 18.7], [0.659, 3.925, 18.891], [2.031, 5.349, 19.196], [3.521, 1.754, 16.289], [4.632, 6.737, 16.442], [7.227, 6.432, 21.05], [6.693, 5.973, 11.764], [0.241, 5.199, 24.7], [1.992, 3.904, 24.327], [6.651, 9.684, 16.561], [3.819, 6.397, 21.097], [4.952, 2.536, 13.624], [7.242, 10.447, 24.703], [3.752, 1.183, 21.18], [2.364, 7.594, 14.589], [8.994, 5.158, 22.743], [5.625, 6.355, 19.047], [1.993, 10.407, 22.746], [5.492, 5.159, 22.744], [5.492, 2.434, 22.94], [4.684, 4.025, 19.051], [5.492, 3.905, 24.327], [7.241, 6.57, 23.227], [0.42, 5.989, 16.226], [0.648, 9.1, 12.704], [4.667, 9.524, 16.308], [1.992, 2.433, 22.938], [7.489, 3.993, 20.446], [3.742, 2.758, 24.753], [3.742, 1.318, 23.228], [9.132, 5.62, 20.568], [7.242, 8.006, 24.754], [1.991, 5.158, 22.744], [1.992, 9.154, 24.328], [0.372, 6.52, 21.137], [2.031, 10.264, 18.375], [0.241, 6.569, 23.226], [5.493, 9.155, 24.329], [0.24, 1.319, 23.227], [1.991, 7.685, 22.936], [3.742, 10.448, 24.704], [9.086, 7.766, 19.671], [1.573, 2.157, 19.165], [7.022, 7.819, 19.366], [4.628, 0.804, 18.832], [7.241, 1.319, 23.229], [3.741, 6.57, 23.226], [5.431, 0.015, 20.55], [3.691, 5.12, 13.664], [4.861, 5.516, 15.147], [2.884, 4.921, 16.44], [8.071, 6.854, 11.517], [1.242, 8.852, 14.468], [1.621, 5.674, 12.055], [9.627, 5.416, 18.648], [2.915, 7.543, 18.486], [6.63, 2.083, 13.754], [0.791, 3.486, 16.861], [0.862, 9.087, 20.544], [9.139, 2.561, 18.539], [1.472, 1.35, 16.96], [7.274, 0.9, 17.535], [7.532, 9.139, 14.859], [9.751, 9.999, 10.664], [5.227, 2.316, 17.42], [5.448, 4.16, 16.11], [7.729, 8.115, 17.415], [9.781, 7.289, 17.423], [8.958, 0.237, 19.343], [7.184, 9.204, 20.823], [9.893, 0.574, 16.839], [6.215, 6.118, 14.34], [4.083, 0.464, 14.592], [1.336, 4.269, 14.358]]}, "structure_after_r2SCAN": {"cell_angstrom": [10.5, 10.5, 30.0], "elements": "O Si Si O O O Si O O O O Si O Si Si O Si Si O O O Si Si O O O O O O O O O Si O O O Si Si O O O Si O O O O Si O Si O Si O O O O Si O O Si Si O O Si Si O O Si O Si O O O Hf O O Hf O O Hf O O O Hf Hf Hf O O Hf O O Hf O O Hf O O O Hf O O O O O O Hf Hf O O O O O O O O O O O Hf Hf O O O O O O Hf Hf O O Hf O O Hf Hf Hf O O O O Hf O Hf Hf Hf O Mo O Mo Mo O O O Mo O O O Y O O O Y O O Y O O O O Y O", "tags": "11011110011110101111101110110111100101000000001100000110011111001001000012212211222112212211122211111112211121121222122111212212221122222111122111111111111111111111111111", "positions_angstrom": [[1.31, 2.434, 9.662], [1.669, 8.025, 9.423], [0.545, 3.571, 8.845], [0.786, 1.209, 11.992], [0.073, 4.666, 9.98], [9.15, 0.1, 13.147], [2.341, 4.562, 12.964], [4.433, 6.752, 5.258], [5.133, 9.379, 5.754], [6.15, 0.945, 15.17], [4.865, 5.491, 9.487], [0.42, 5.88, 11.0], [7.878, 8.474, 12.217], [8.955, 9.348, 6.894], [3.475, 9.996, 11.137], [5.259, 4.156, 5.314], [8.849, 1.018, 17.709], [7.742, 9.771, 13.296], [10.427, 8.472, 15.441], [5.969, 1.648, 10.061], [9.585, 5.936, 12.04], [8.358, 6.497, 8.148], [1.304, 4.686, 15.754], [7.522, 3.177, 14.671], [2.434, 3.258, 11.992], [4.256, 7.725, 7.695], [8.501, 6.801, 9.746], [3.552, 9.192, 20.129], [6.817, 6.023, 8.072], [3.493, 9.781, 12.702], [8.565, 1.731, 9.871], [6.621, 0.281, 12.776], [5.857, 0.134, 9.484], [9.848, 2.943, 7.871], [9.446, 10.3, 8.108], [2.344, 9.12, 10.348], [4.066, 5.213, 5.692], [1.912, 2.014, 11.123], [5.896, 3.523, 7.724], [5.955, 1.586, 5.799], [10.474, 4.151, 5.581], [6.244, 3.152, 6.178], [1.408, 8.662, 7.932], [2.59, 8.597, 5.691], [10.284, 9.016, 5.969], [8.441, 7.936, 7.468], [7.267, 2.526, 10.483], [7.44, 2.709, 12.056], [6.064, 0.06, 6.412], [7.864, 3.404, 5.992], [1.165, 8.214, 6.398], [2.559, 4.74, 5.244], [1.379, 4.453, 7.748], [7.334, 9.94, 9.576], [10.116, 3.749, 20.504], [1.242, 4.994, 6.196], [0.971, 6.608, 6.227], [2.553, 6.661, 9.292], [10.357, 10.394, 12.091], [8.79, 0.16, 9.537], [4.865, 9.707, 10.332], [7.141, 4.029, 9.847], [9.262, 3.897, 6.656], [3.867, 6.323, 8.485], [3.141, 1.054, 10.786], [5.434, 0.229, 7.912], [4.122, 8.143, 6.097], [0.429, 7.317, 10.226], [6.134, 4.733, 8.786], [9.126, 5.378, 7.298], [7.634, 10.082, 6.255], [3.843, 5.244, 7.291], [3.729, 5.625, 17.954], [5.444, 7.6, 22.733], [5.442, 10.323, 22.539], [8.737, 2.259, 20.331], [8.943, 7.599, 22.731], [7.195, 5.113, 24.494], [3.734, 9.285, 17.978], [1.953, 10.325, 15.059], [8.946, 10.322, 22.54], [0.192, 2.672, 24.544], [8.943, 3.82, 24.121], [9.32, 9.437, 20.604], [1.954, 0.358, 20.184], [3.692, 5.114, 24.494], [8.941, 2.349, 22.731], [5.636, 4.929, 20.38], [3.692, 7.922, 24.546], [7.193, 2.672, 24.55], [2.112, 7.245, 20.258], [-0.027, 0.962, 20.932], [7.05, 1.252, 20.881], [8.944, 9.069, 24.123], [0.194, 7.921, 24.546], [0.194, 10.364, 24.497], [5.734, 9.138, 18.486], [0.622, 3.846, 18.741], [1.98, 5.283, 19.016], [3.505, 1.799, 16.123], [4.57, 6.801, 16.321], [7.165, 6.366, 20.85], [6.714, 5.955, 11.76], [0.192, 5.114, 24.494], [1.944, 3.819, 24.121], [6.611, 9.647, 16.433], [3.784, 6.312, 20.876], [4.953, 2.568, 13.513], [7.193, 10.362, 24.497], [3.709, 1.104, 20.971], [2.359, 7.532, 14.513], [8.945, 5.073, 22.537], [5.584, 6.277, 18.842], [1.944, 10.322, 22.54], [5.444, 5.074, 22.538], [5.444, 2.348, 22.734], [4.612, 3.955, 18.898], [5.444, 3.82, 24.121], [7.193, 6.484, 23.021], [0.334, 5.917, 15.957], [0.636, 9.069, 12.636], [4.634, 9.532, 16.121], [1.944, 2.348, 22.732], [7.441, 3.926, 20.249], [3.693, 2.672, 24.547], [3.693, 1.233, 23.022], [9.068, 5.543, 20.373], [7.194, 7.921, 24.548], [1.942, 5.073, 22.538], [1.943, 9.069, 24.122], [0.31, 6.437, 20.935], [2.011, 10.2, 18.178], [0.192, 6.484, 23.02], [5.444, 9.07, 24.123], [0.192, 1.233, 23.021], [1.943, 7.6, 22.73], [3.693, 10.363, 24.498], [9.031, 7.668, 19.47], [1.53, 2.076, 18.997], [6.972, 7.744, 19.17], [4.604, 0.733, 18.627], [7.192, 1.234, 23.023], [3.693, 6.484, 23.02], [5.385, -0.058, 20.357], [3.738, 5.133, 13.531], [4.844, 5.572, 15.053], [2.84, 4.954, 16.257], [8.093, 6.834, 11.514], [1.26, 8.809, 14.39], [1.661, 5.688, 11.978], [9.594, 5.315, 18.458], [2.832, 7.477, 18.314], [6.623, 2.121, 13.701], [0.797, 3.453, 16.704], [0.818, 8.998, 20.33], [9.126, 2.5, 18.364], [1.463, 1.316, 16.805], [7.257, 0.863, 17.373], [7.513, 9.126, 14.72], [9.788, 10.022, 10.626], [5.19, 2.312, 17.316], [5.389, 4.24, 16.069], [7.677, 8.052, 17.225], [9.702, 7.155, 17.228], [8.962, 0.125, 19.096], [7.147, 9.13, 20.609], [9.875, 0.594, 16.6], [6.233, 6.163, 14.29], [4.075, 0.492, 14.477], [1.371, 4.179, 14.195]]}, "run_times": ["melt and quench of 2 cells with the learned potential PET-MAD, 64 runs (170 atoms): 2,051 to 5,493 s each on 4 vCPUs (AMD EPYC, Intel Xeon).", "r²SCAN relaxation, 128 runs (170 atoms): 131 to 1,350 s each on 16 vCPUs (AMD EPYC, Intel Xeon).", "HSE06 single point, 4 runs (170 atoms): 487 to 845 s each on 16 vCPUs (AMD EPYC, Intel Xeon)."]}